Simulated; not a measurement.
{"subject": "Segregation of Cl in place of Si to the coincidence interface of Pnma NiSi(010) with Ta-terminated WC-type TaN(0001)", "series": ["Guests in place of Si at the coincidence interface of Pnma NiSi(010) with Ta-terminated WC-type TaN(0001), in which the guest changes", "Cl in place of Si at the interfaces of NiSi (MnP type), in which the other material or the faces that meet changes"], "method": "Plane-wave PAW r²SCAN, at a cutoff of 510 eV, with no spin–orbit coupling, zero-point energy or entropy. The periodic cell has 277 sites and one guest for every 1.42 nm² of the interface, 7.6 Å from its images. Its size is fixed, and its second interface, whose atoms are held, is 12.4 Å away across the NiSi. The learned potential PET-MAD proposed forms at the interface from 98 starts. r²SCAN relaxed 7 of those forms, mostly the likeliest to be lowest. The perfect crystal, in a cell of 96 sites, was searched likewise. Throughout, the perfect crystal included, the guest replaces one Si atom. It may prefer another sort of site, which isn't compared here. A guest beside a vacancy wasn't tried, and a large one may lie lower there. Nor was it tried on the sites of the TaN or inside that, where it may lie lower. Relaxations ran to 0.015 eV/Å, looser than the program's default, on 3 k-points with a Gaussian smearing of 0.25 eV. Each energy is a single point on 19 k-points, at a smearing of 0.15 eV, with a search for lower electronic states, extrapolated to no smearing. In those the program solves a few k-points and interpolates to the rest, which isn't its default, and the search's trials take a coarser mesh. The other cells' meshes are about as dense. The other methods are such single points on r²SCAN's lowest structures, scaled to their own volume of NiSi: PBEsol (480 eV, lengths × 0.9978) and RPBE (480 eV, lengths × 1.0162). Neighbours are an element's atoms up to 1.25 times as far as its nearest. A segregation energy is a form's energy less that of the guest's lowest form in the perfect crystal, so a negative one means that the interface binds it. Whether the guest would dissolve or precipitate isn't tested.", "known_errors": "In our tests on 6 cases at interfaces, twice the area moved the lowest segregation energy by 0.04 eV on average (8% of the mean size, and at most 0.11 eV), and the change in the work of separation by 0.07 eV on average (8% of the mean size, and at most 0.18 eV). Harder searches on other potentials found a form over 0.05 eV lower, in the bulk or at the interface, in none of 20 random cases, and on the faces in 4 of 20. None of those tests had a compound wire or SiO2. ", "lab_check": "Too few measurements could be compared to pass or fail our segregation energies at interfaces. Against the only one, a loosely measured enthalpy at Al's interface with Al₂O₃, r²SCAN bound the guest too weakly, by 57% of the measured size.", "clean_interface": {"method": "r²SCAN", "surface_cells_of_wire_and_partner": [5, 19], "angle_between_their_shortest_lattice_vectors_deg": 7.4, "wire_strain_percent": 0, "partner_principal_strains_percent": [3.5, -3.0], "wire_thickness_A": 12.4, "partner_thickness_A": 10.9, "wire_atoms_in_a_full_layer": 20, "wire_atoms_added_at_the_interface": 4, "wires_outer_layers": [{"atoms": 24, "spacing_from_the_partners_first_layer_A": 2.2}], "pairs_across_the_interface": {"Ni-N": {"shortest_A": 3.49}, "Ni-Ta": {"shortest_A": 2.49, "within_3.53_A": {"pairs_per_nm2": 27.4, "mean_A": 2.88}}, "Si-N": {"shortest_A": 3.63}, "Si-Ta": {"shortest_A": 2.53, "within_3.37_A": {"pairs_per_nm2": 25.3, "mean_A": 2.79}}}, "work_of_separation_J_m2": 4.55, "parted_face": "The faces keep the interface's own arrangement or number of atoms, so they aren't both perfect.", "work_of_adhesion_against_a_perfect_face_J_m2": 4.51, "work_of_parting_one_layer_within_the_wire_J_m2": 3.08, "found_by": "learned potentials' searches over translations and the number of the wire's formula units, with the lowest forms relaxed in r²SCAN. The orientation and termination were chosen, and the interface was kept sharp.", "antisites": "The clean interface already has Si near a site of the crystal's Ni (1.1 Å from the plane). Sites here are named by their atoms in the clean cell. So a guest or vacancy in such an atom's place is really on the other sublattice, and its binding includes that antisite's removal, while the other element in its place restores the crystal's order."}, "in_the_perfect_crystal": [{"form": "in place of Si", "r²SCAN": {"site_without_the_guest": {"neighbours": "6 Ni at a mean 2.34 Å and 4 Si at a mean 2.91 Å", "Voronoi_volume_A3": 12.3}, "guest_to_neighbours_A": {"Ni": [2.22, 2.32, 2.32, 2.54, 2.55, 2.56], "Si": [2.92, 2.92, 2.98, 3.32, 3.32, 3.34, 3.34, 3.35, 3.36, 3.4, 3.58, 3.58]}, "guest_Voronoi_volume_A3": 13.7, "largest_move_of_the_host_A": 0.17, "guest_Bader_charge_e": -0.57}}], "at_the_interface": [{"form": "in place of Si, 0.6 Å from the plane (the roomiest site)", "such_places_per_nm2": 0.7, "r²SCAN": {"site_without_the_guest": {"neighbours": "4 Ni at a mean 2.46 Å, 4 Si at a mean 2.75 Å and 3 Ta at a mean 2.80 Å", "Voronoi_volume_A3": 13.9}, "guest_off_that_site_A": 0.65, "guest_to_neighbours_A": {"Ta": [2.37, 2.4, 2.41], "Si": [2.69, 2.9, 3.0], "Ni": [2.87, 2.99, 3.02, 3.03, 3.13], "N": [3.08]}, "guest_Voronoi_volume_A3": 15.4, "largest_move_of_the_host_A": 0.27, "guest_Bader_charge_e": -0.78, "segregation_energy_eV": -1.39}}, {"form": "in place of Si, 0.6 Å from the plane", "such_places_per_nm2": 0.7, "r²SCAN": {"site_without_the_guest": {"neighbours": "5 Ni at a mean 2.44 Å, 3 Si at a mean 2.85 Å and 3 Ta at a mean 2.81 Å", "Voronoi_volume_A3": 13.1}, "guest_off_that_site_A": 0.69, "guest_to_neighbours_A": {"Ni": [2.31, 2.77, 2.83], "Ta": [2.37, 2.41, 2.45], "Si": [2.8, 3.11, 3.41, 3.41], "N": [3.11]}, "guest_Voronoi_volume_A3": 14.8, "largest_move_of_the_host_A": 0.31, "guest_Bader_charge_e": -0.77, "segregation_energy_eV": -0.92}}, {"form": "in place of Si, 0.6 Å from the plane", "such_places_per_nm2": 0.7, "r²SCAN": {"site_without_the_guest": {"neighbours": "3 Ni at a mean 2.40 Å, 2 Ta at a mean 2.65 Å and 5 Si at a mean 2.68 Å", "Voronoi_volume_A3": 13.5}, "guest_off_that_site_A": 1.16, "guest_to_neighbours_A": {"Ta": [2.36, 2.38, 2.48], "Si": [2.48, 2.67], "Ni": [2.8, 3.15, 3.31, 3.34, 3.5], "N": [3.09]}, "guest_Voronoi_volume_A3": 15.8, "largest_move_of_the_host_A": 0.7, "guest_Bader_charge_e": -0.83, "segregation_energy_eV": -0.71}}, {"form": "in place of Si, 1.0 Å from the plane", "such_places_per_nm2": 0.7, "r²SCAN": {"site_without_the_guest": {"neighbours": "5 Ni at a mean 2.40 Å, 3 Ta at a mean 2.76 Å and 7 Si at a mean 3.30 Å", "Voronoi_volume_A3": 13.9}, "guest_off_that_site_A": 0.55, "guest_to_neighbours_A": {"Ta": [2.37, 2.44, 2.45], "Ni": [2.6, 2.68, 2.7, 2.85, 3.07], "Si": [3.05, 3.16, 3.2, 3.55, 3.68], "N": [3.14]}, "guest_Voronoi_volume_A3": 15.1, "largest_move_of_the_host_A": 0.28, "guest_Bader_charge_e": -0.74, "segregation_energy_eV": -0.59}}, {"form": "in place of Si, 2.8 Å from the plane", "such_places_per_nm2": 0.7, "r²SCAN": {"site_without_the_guest": {"neighbours": "6 Ni at a mean 2.34 Å and 6 Si at a mean 2.98 Å", "Voronoi_volume_A3": 12.2}, "guest_off_that_site_A": 0.55, "guest_to_neighbours_A": {"Ni": [2.22, 2.32, 2.41, 2.49], "Si": [2.97, 3.02, 3.05, 3.15, 3.15, 3.37, 3.41, 3.42, 3.53]}, "guest_Voronoi_volume_A3": 15.5, "largest_move_of_the_host_A": 0.76, "guest_Bader_charge_e": -0.57, "segregation_energy_eV": -0.39}}, {"form": "in place of Si, 2.8 Å from the plane", "such_places_per_nm2": 0.7, "r²SCAN": {"site_without_the_guest": {"neighbours": "6 Ni at a mean 2.32 Å and 9 Si at a mean 3.16 Å", "Voronoi_volume_A3": 12.5}, "guest_to_neighbours_A": {"Ni": [2.25, 2.27, 2.31, 2.43, 2.59, 2.64], "Si": [2.88, 3.07, 3.14, 3.23, 3.32, 3.35, 3.35, 3.37, 3.43]}, "guest_Voronoi_volume_A3": 13.9, "largest_move_of_the_host_A": 0.33, "guest_Bader_charge_e": -0.57, "segregation_energy_eV": -0.36}}, {"form": "in place of Si, 1.1 Å from the plane (the tightest site)", "such_places_per_nm2": 0.7, "r²SCAN": {"site_without_the_guest": {"neighbours": "6 Ni at a mean 2.33 Å, 3 Ta at a mean 2.76 Å and 6 Si at a mean 3.35 Å", "Voronoi_volume_A3": 11.7}, "guest_to_neighbours_A": {"Ni": [2.13, 2.17, 2.27], "Ta": [2.46, 2.67, 2.69]}, "guest_Voronoi_volume_A3": 12.5, "largest_move_of_the_host_A": 0.28, "guest_Bader_charge_e": -0.79, "segregation_energy_eV": 0.76}}], "lowest_form": {"segregation_energy_eV": {"r²SCAN": -1.39, "PBEsol": -1.42, "RPBE": -1.38}, "agreement": "The methods agree on the sign. In r²SCAN, PBEsol and RPBE the interface binds the guest. They span 0.04 eV, or 3% of the largest."}, "cohesion": {"method": "The cell is parted between its two materials by 13 Å of vacuum, with a dipole correction, and relaxed. The change in the work of separation is the guest's energy on the faces less that in its lowest form at the interface (Rice and Wang's measure), so a positive one strengthens it and a negative one embrittles it. This is ideal brittle parting, with no plasticity, and it matters only as far as the guest gathers there. r²SCAN relaxed 5 of the potential's forms on the faces. The two materials stay joined at the cell's second interface.", "lab_check": "This sort missed its lab check, of the sign of a guest's effect on adhesion. With the guest in the lowest form that counted on either face, r²SCAN (in some cases r²SCAN+rVV10) had the right sign in 12 of 13 cases where it lowers a measured adhesion, and in 6 of 11 where it raises one (3 of 11 before we found values on oxides' faces unsound, and stopped counting them). With the guest kept on the wire's face those were 9 of 13 and 9 of 11. Most of the measurements are loose, and a bare face can be far more reactive than a real one.", "doubts": ["Some of these results are doubtful; see the notes after them."], "with_the_guest_on_the_face_of_the_wire": {"form": "1.6 Å beyond the outermost plane of the face of NiSi, with one Si site left empty 2.6 Å away", "r²SCAN": {"site_without_the_guest": {"neighbours": "4 Ni at a mean 2.39 Å and 4 Si at a mean 2.66 Å"}, "guest_off_that_site_A": 2.58, "guest_to_neighbours_A": {"Si": [2.09]}, "largest_move_of_the_host_A": 0.46, "guest_Bader_charge_e": -0.77, "change_in_work_function_eV": 0.17, "segregation_energy_eV": -4.35}, "change_in_work_of_separation_eV_per_guest": {"r²SCAN": -2.96, "PBEsol": -2.57, "RPBE": -2.92}, "at_this_coverage": {"r²SCAN": {"J_m2": -0.33, "percent_of_the_clean_work": -7.3}}, "agreement": "The methods agree on the sign. In r²SCAN, PBEsol and RPBE it lowers the work of this parting, which isn't the easiest. They span 0.39 eV, or 13% of the largest."}, "with_the_guest_on_the_face_of_the_other_material": {"form": "1.8 Å beyond the outermost plane of the face of TaN, with one Si site left empty on the other face", "r²SCAN": {"site_without_the_guest": {"neighbours": "4 Ni at a mean 2.44 Å and 4 Si at a mean 2.75 Å"}, "guest_to_neighbours_A": {"Ta": [2.52, 2.53, 2.53], "N": [3.24]}, "largest_move_of_the_host_A": 0.44, "guest_Bader_charge_e": -0.7, "change_in_work_function_eV": -0.14, "segregation_energy_eV": -5.9}, "change_in_work_of_separation_eV_per_guest": {"r²SCAN": -4.51, "PBEsol": -4.09}, "at_this_coverage": {"r²SCAN": {"J_m2": -0.51, "percent_of_the_clean_work": -11.2}}}, "notes_on_the_results": {"doubts": ["In r²SCAN, on the faces, the cell without the guest is magnetic, which may be an artefact.", "The clean NiSi parts more easily within itself, so this isn't where the joint would break, and its own atoms may also gain by staying on the other face."]}}, "structure": {"about": "The lowest form at the interface, relaxed in r²SCAN, in Å, from the guest outwards. The interface is normal to z.", "cell": [[5.11, 5.57, 0.0], [-15.33, 11.14, 0.0], [-0.8, 1.39, 23.283]], "atoms": "Cl 0.00 0.00 0.00; Ta -0.27 1.70 1.62; Ta -1.38 -1.01 1.68; Ta 1.69 -0.72 1.56; Si 2.50 0.72 -0.67; Ni 0.76 -2.59 -0.96; Si -1.62 -2.35 -0.53; Ni -1.55 0.33 -2.53; Si -2.28 1.82 -0.70; Ni -2.96 -0.39 -0.47; Ni 1.15 0.95 -2.64; N 0.03 -0.03 3.08; Ni 1.28 2.78 -0.69; Si 1.83 -1.25 -2.52; Si -0.49 2.42 -2.38; Ta 2.68 1.94 1.65; Ni 3.25 -1.76 -0.73; Ta 0.58 -3.39 1.58; Ni -0.96 3.74 -0.62; Ta -3.29 1.32 1.65; Si -0.70 -3.04 -2.66; Si 0.02 -0.30 -4.13; N 1.10 2.60 3.09; N -1.03 -2.67 3.08; Si -3.15 -1.34 -2.50; N -2.94 -0.35 3.10; N -1.87 2.28 3.12; N 3.00 0.26 3.07; N 1.94 -2.38 3.06; Ni 3.61 0.28 -2.58; Si 2.38 -4.02 -0.58; Ta -2.16 3.90 1.69; Ni -4.06 0.97 -2.36; Ta -0.23 1.62 4.52; Ta -4.33 -1.32 1.62; Ta -1.30 -1.02 4.52; Ta 1.66 -0.72 4.49; Ni -1.66 -1.81 -4.26; Ta 4.62 -0.41 1.63; Ta 3.58 -3.00 1.68; Si -2.49 1.57 -4.09; Ni 0.90 -2.49 -4.29; Si 4.96 0.80 -0.64; Si -5.14 0.31 -0.42; Ni -4.24 2.92 -0.66; Si 2.63 1.55 -4.26; Ni 0.94 3.08 -4.19; Ni 0.97 -4.57 -2.62; Ta 2.73 1.91 4.51; Ta 0.59 -3.35 4.50; Ni -1.60 3.72 -4.01; Ni 3.40 -1.80 -4.21; Ta -3.20 1.32 4.54; Si -3.14 4.20 -2.32; Si 4.35 -2.99 -2.48; Si 5.57 -1.71 -0.45; N -0.80 4.93 3.12; Ni -2.98 5.11 -0.31; N 0.89 -5.01 3.07; N 0.05 -0.04 5.95; Ni 0.97 0.95 -5.85; Ni -1.58 0.30 -5.82; N -4.83 2.02 3.16; Ni 4.69 -3.94 -0.39; N 4.93 -2.08 3.12; Si -0.71 2.48 -5.75; Si 2.59 -4.00 -4.15; Si 1.86 -1.23 -5.95; Ta -4.27 -1.32 4.53; Ta -2.12 3.96 4.56; Ta 2.55 -5.67 1.58; Si -5.04 -0.31 -3.98; Ta 4.63 -0.42 4.51; Ta -5.07 3.68 1.70; Ta 3.55 -3.06 4.53; Ni -4.20 3.05 -3.97; Ta -6.22 1.04 1.73; N 1.13 2.59 5.96; N -1.02 -2.68 5.96; Si 5.09 -0.28 -4.26; N -2.91 -0.33 5.97; N 3.01 0.25 5.95; N -1.84 2.30 5.99; Ni 3.37 -5.26 -2.34; N 1.93 -2.38 5.95; Si -5.82 2.46 -2.28; Si -0.73 -3.08 -5.96; N -3.74 4.66 3.14; Si -3.26 -1.20 -5.85; N 3.86 -4.71 3.09; Ni 3.53 0.30 -5.98; Ni -6.62 0.25 -2.30; Ni -4.14 0.99 -5.66; Si 6.74 -1.18 -2.48; Ta 6.54 -2.74 1.69; Si -5.19 5.20 -0.49; Si -0.03 -0.32 -7.53; Ni 0.96 -4.60 -5.90; Ta -1.29 -1.02 7.41; Ta -0.21 1.62 7.41; Ta 1.66 -0.72 7.39; Ni 5.91 -2.49 -4.16; Ta 2.48 -5.69 4.52; Si -7.53 1.68 -0.45; Ta -6.16 1.03 4.58; Ta -4.04 6.41 1.68; Si 4.60 -6.22 -0.59; Ta -5.07 3.67 4.58; N -0.76 4.94 5.99; N 0.86 -5.01 5.95; Si -3.28 4.36 -5.61; Ni -6.84 3.79 -0.64; Ta 5.55 -5.39 1.69; Ni 5.91 -4.70 -2.41; Si 4.37 -3.08 -5.87; N -4.80 2.01 6.01; Si -2.56 1.63 -7.37; N 4.90 -2.08 5.97; Ni -1.72 -1.82 -7.63; Ni 0.88 -2.50 -7.59; Ni -4.18 6.52 -2.19; Ni 0.83 3.09 -7.46; Ta 2.74 1.91 7.40; Ni 7.89 -1.93 -0.58; Ta 0.59 -3.36 7.40; Si 2.52 1.55 -7.64; Ta -3.18 1.32 7.45; Si 7.07 -4.21 -0.48; Si -5.11 5.25 -3.84; Ta 6.52 -2.76 4.55; Ni -1.70 3.79 -7.33; Si -5.85 2.48 -5.57; N -3.72 4.65 6.02; N 3.82 -4.72 5.98; Ni 3.47 -1.80 -7.62; N -6.66 4.36 3.17; Ni 3.49 -5.28 -5.78; Ta 0.86 4.26 7.40; N -7.78 1.73 3.18; N 7.89 -1.77 3.12; Ta -2.11 3.96 7.45; Ni -6.82 3.74 -3.89; Ta 4.62 -0.42 7.39; N 6.83 -4.42 3.15; Ni -6.71 0.29 -5.57; Si 5.00 -5.89 -4.05; Si -7.70 1.54 -3.87; Ta -4.00 6.32 4.58; Ta 3.54 -3.06 7.43; N 0.05 -0.05 8.83; Ta -8.00 3.37 1.71; Si 2.60 -4.00 -7.53; Ta 5.44 -5.40 4.56; Si -5.13 -0.26 -7.30; Ni -4.28 3.11 -7.27; Si 6.92 -1.21 -5.79; Si 5.17 -0.32 -7.60; Ni -6.80 5.86 -2.28; N 1.17 2.60 8.82; Ni 0.81 0.95 -9.19; N -1.04 -2.68 8.83; N -2.87 -0.32 8.84; Ni -1.75 0.38 -9.14; Ta -6.93 5.99 1.69; N 3.00 0.25 8.82; N -1.81 2.29 8.86; N 1.95 -2.39 8.84; Ni -6.01 7.22 -0.33; Si 7.54 -4.02 -3.93; Ni 6.04 -4.62 -5.73; N -5.61 7.02 3.14; Ni 8.44 -1.82 -4.01; Si 1.86 -1.18 -9.26; Ni -4.18 6.52 -5.55; Si -0.82 2.58 -9.15; N 5.73 -7.06 3.15; Ta 2.47 -5.69 7.42; Ta -6.14 1.02 7.45; Ta -5.06 3.66 7.47; Si -8.49 4.34 -2.26; Si -3.46 -1.12 -9.13; Ni -9.29 3.19 -0.50; Ta -8.02 3.39 4.59; Si -0.70 -3.10 -9.34; Ta 9.46 -2.42 1.69; Ni 6.04 -2.50 -7.47; Ni -4.22 1.13 -8.94; N -7.76 1.72 6.03; N -6.67 4.36 6.03; Ni 3.57 0.32 -9.34; N 7.86 -1.78 5.98; N 6.78 -4.43 6.00; N -0.72 4.90 8.83; Si 9.41 -3.03 -2.33; Ta 6.50 -2.77 7.42; Ta -6.94 6.03 4.58; N -4.77 1.99 8.88; N 4.88 -2.08 8.82; Si -5.17 5.28 -7.22; Ni 1.04 -4.64 -9.23; Ta -0.15 1.63 10.28; Ta -1.31 -1.02 10.30; Ta 1.66 -0.77 10.27; Si -3.32 4.38 -8.92; Ni -6.74 5.85 -5.53; Ta -3.99 6.31 7.48; Ni -6.83 3.76 -7.20; Ni -9.40 3.04 -3.94; Si -7.66 1.58 -7.21; N 5.95 0.56 8.81; Ta 5.43 -5.40 7.45; N -3.71 4.62 8.91; Si 4.53 -3.16 -9.18; Si 5.10 -5.93 -7.36; N 3.81 -4.72 8.87; N -5.59 7.00 6.02; Ta 9.47 -2.47 4.57; Si -0.33 -0.41 -10.81; Ta 0.52 -3.34 10.30; Ta 2.76 1.87 10.32; N 5.70 -7.06 6.02; Ta -3.11 1.35 10.39; Si -5.94 2.61 -8.99; Ni -2.02 -1.85 -10.76; Ta 0.90 4.28 10.24; Ni -6.73 0.36 -8.87; Ni 3.61 -5.29 -9.12; Si 6.90 -6.80 -5.57; Ni 0.96 -2.43 -10.88; Si 2.24 1.55 -10.90; Ta 4.60 -0.44 10.24; Si -2.69 1.79 -10.78; Ta -2.08 3.98 10.33; Si 7.69 -4.06 -7.28; Ni 0.57 3.39 -10.84; Ta 3.54 -3.06 10.37; Ni 8.54 -1.85 -7.33; Si 9.45 -3.12 -5.61; Ta -8.02 3.38 7.48; Ni 3.60 -1.83 -10.78; Ni -1.84 4.01 -10.68; Ni -4.15 6.53 -8.82; Ni 6.15 -4.70 -8.89; Si -5.23 0.13 -10.62; Ta -6.94 6.02 7.46; Si 2.65 -3.99 -10.84; Si 7.25 -1.45 -9.28; N -6.66 4.35 8.89; N -7.78 1.71 8.91; Ni -4.40 3.32 -10.62; N 7.87 -1.78 8.84; Ta 2.41 -5.69 10.28; N 6.78 -4.43 8.86; Ta -6.16 0.97 10.29; Ta -5.11 3.59 10.36; Si 5.34 -0.38 -10.87; Ta 9.46 -2.47 7.45; Ni 5.96 -8.10 -7.22; Ta 6.46 -2.70 10.24; N -5.60 7.00 8.88; Ni 6.17 -2.77 -10.78; Ta -4.04 6.31 10.38; Ta 5.44 -5.39 10.38; Si -5.18 5.58 -10.72; Ni -6.91 3.84 -10.66; Si 6.92 -6.95 -8.96; Si -7.88 0.86 -10.73; Si 9.53 -3.13 -8.91; Si 4.56 -6.53 -10.80; Ni 8.62 -5.31 -8.96; Ta -8.10 3.42 10.38; N -9.64 4.08 8.90; Ta -6.95 6.02 10.33; Si 7.24 -5.18 -10.83; Ta 9.41 -2.46 10.32; Ni 8.66 -3.12 -10.95; Ni 6.05 -8.33 -10.66"}, "run_times": ["relaxations with the learned potential PET-MAD, which propose the guest's sites, 3 runs (96 to 277 atoms): 65 to 1,284 s each on 16 vCPUs (AMD EPYC, Intel Xeon).", "r²SCAN relaxation, 2 runs (96 atoms): 144 to 173 s each on 8 vCPUs (AMD EPYC).", "r²SCAN single point, with a search for lower electronic states, in the DFT code, 2 runs (96 atoms): 363 to 654 s each on 8 vCPUs (AMD EPYC).", "PBEsol stresses of the perfect crystal, for its lattice, in the DFT code (8 atoms): 54 s on 16 vCPUs (AMD EPYC).", "PBEsol single point, with a search for lower electronic states, in the DFT code, 2 runs (96 atoms): 252 to 303 s each on 8 vCPUs (AMD EPYC).", "RPBE stresses of the perfect crystal, for its lattice, in the DFT code (8 atoms): 49 s on 16 vCPUs (AMD EPYC).", "RPBE single point, with a search for lower electronic states, in the DFT code, 2 runs (96 atoms): 265 to 293 s each on 8 vCPUs (AMD EPYC).", "r²SCAN relaxation, 11 runs (277 atoms): 638 to 2,691 s each on 16 vCPUs (AMD EPYC, Intel Xeon).", "r²SCAN single point, with a search for lower electronic states, in the DFT code, 2 runs (277 atoms): 90 to 620 s each on one H200.", "r²SCAN single point, with a search for lower electronic states, in the DFT code, 9 runs (277 atoms): 91 to 768 s each on one H100.", "PBEsol single point, with a search for lower electronic states, in the DFT code, 3 runs (277 atoms): 46 to 90 s each on one H100.", "PBEsol single point, with a search for lower electronic states, in the DFT code, 2 runs (277 atoms): 42 to 70 s each on one H200.", "RPBE single point, with a search for lower electronic states, in the DFT code, 3 runs (277 atoms): 49 to 96 s each on one H100.", "RPBE single point, with a search for lower electronic states, in the DFT code, 2 runs (277 atoms): 54 to 83 s each on one H200.", "r²SCAN relaxation (277 atoms): 28 s on one H200.", "r²SCAN relaxation, 8 runs (277 atoms): 32 to 60 s each on one H100."]}